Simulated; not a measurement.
{"formula": "HfCoSb", "space_group": "F-43m", "property": "the elastic constants, and the bulk, shear and Young's moduli, in a hybrid", "method": {"name": "small strains in a hybrid, starting from the crystal as relaxed in PBE0", "program": "dft", "run_in": "PBE0", "as_run": ["The DFT code strained the relaxed crystal in PBE0. Its stresses are corrected for a coarse k-mesh by runs of r²SCAN."], "in_general": "The crystal is strained slightly along each independent direction, in the hybrid that relaxed it and its own magnetic order. Each cell's atoms are relaxed on a coarse k-mesh, and r²SCAN's change of stress on a fine one corrects for that, except in a magnetic or correlated insulator, or where a strain nearly closes r²SCAN's gap. The moduli are Hill's means at 0 K. The DFT code relaxes the crystal and each strained cell's atoms, and gives the stresses. Our own scripts combine them and fit the constants."}, "notes": ["The DFT code strained the relaxed crystal in PBE0. Its stresses are corrected for a coarse k-mesh by runs of r²SCAN."], "structure": {"cell": {"a": 6.007}, "sites": [["Hf", "4a", 0, 0, 0], ["Co", "4c", 0.25, 0.25, 0.25], ["Sb", "4b", 0.5, 0.5, 0.5]], "relaxed_in": "PBE0", "starting_structure": "a calculated one from the Open Quantum Materials Database"}, "values": {"bulk_modulus_in_GPa": 159, "shear_modulus_in_GPa": 96, "Young's_modulus_in_GPa": 240}, "notes_on_the_results": {"notes": ["Elastic constants in GPa (atoms relaxed under strains of about 1%): C₁₁ = 313, C₁₂ = 81.9, C₄₄ = 84.7.", "A polycrystal, by Hill's mean: bulk modulus 159 GPa, shear modulus 96.0 GPa, Young's modulus 240 GPa, Poisson's ratio 0.25.", "Held at PBE0's lattice and not its own, and with its atoms relaxed, r²SCAN gives a bulk modulus of 160 GPa and a shear modulus of 94.1 GPa."]}, "run_times": {"this_calculation": ["r²SCAN relaxation in a fixed cell for the elastic constants, 3 runs (3 atoms, 7×7×7 k-mesh): from 5 s (1 step) to 10 s (4 steps) on 4 vCPUs (AMD EPYC), summing to 25 s.", "PBE0 relaxation in a fixed cell for the elastic constants, 2 runs (3 atoms, 5×5×5 k-mesh, 2 steps): 10 to 11 s each on 16 vCPUs (Intel Xeon).", "r²SCAN single point for the elastic constants, 4 runs (3 atoms): from 4 s (5×5×5 k-mesh) to 5 s (7×7×7 k-mesh) on 4 vCPUs (AMD EPYC), summing to 18 s.", "Together these used 8.5 vCPU-minutes."]}}